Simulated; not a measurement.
{"formula": "BaSi7N10", "space_group": "Pc", "property": "vacancy", "of": {"defect": "Si vacancy", "site": ["Si", "2a", 0.4202, 0.0269, 0.3442], "charge": 0}, "method": {"name": "r²SCAN supercell, relaxed in a fixed cell", "program": "dft", "known_error": "In 25 pure metals the vacancy's energy was 0.3 eV from the measured one on average and up to 1.1 eV off, and five vacancies other than O's in compounds with a gap were 0.2 to 1.1 eV too low; no alloy or metallic compound was checked, and of magnetic compounds only two oxides, whose O vacancies were 0.3 and 0.9 eV too high."}, "notes": ["It is in a supercell of 72 atoms that repeats every 9.6 Å.", "In the compound the chemical potential of Si is at most its element's, and wherever it is lower, the vacancy costs less by as much.", "Only the neutral defect was calculated, though in a crystal with a gap a charged one may cost less.", "An element's sites are numbered in the order in which the structure lists them.", "The remaining notes are on the crystal's structure and ground state.", "The gap in r²SCAN is typically 20 to 30% too narrow, by our tests."], "caution": "Some of these results are doubtful; see the notes after them.", "structure": {"cell": {"a": 6.873, "b": 6.718, "c": 9.626, "beta": 106.22}, "sites": [["Ba", "2a", 0.0003, 0.0947, 0.0009], ["Si", "2a", 0.1103, 0.3759, 0.3648], ["Si", "2a", 0.2932, 0.3655, 0.6798], ["Si", "2a", 0.4202, 0.0269, 0.3442], ["Si", "2a", 0.476, 0.3713, 0.9851], ["Si", "2a", 0.603, 0.0276, 0.6563], ["Si", "2a", 0.6635, 0.3814, 0.2888], ["Si", "2a", 0.8508, 0.3939, 0.5996], ["N", "2a", 0.0718, 0.3885, 0.5407], ["N", "2a", 0.2154, 0.159, 0.3417], ["N", "2a", 0.2559, 0.4156, 0.8487], ["N", "2a", 0.3913, 0.1324, 0.6963], ["N", "2a", 0.4616, 0.4629, 0.1487], ["N", "2a", 0.5137, 0.1171, 0.0003], ["N", "2a", 0.6379, 0.1307, 0.307], ["N", "2a", 0.6744, 0.4996, 0.9486], ["N", "2a", 0.8009, 0.1678, 0.6546], ["N", "2a", 0.881, 0.4223, 0.2352]], "relaxed_in": "r²SCAN", "starting_structure": "a calculated one from the Materials Project"}, "values": {"formation_energy_with_its_atom_put_in_its_element_eV": 9.76, "element_as": "Si (space group Fd-3m)", "change_of_net_moment_muB": 0.0}, "ground_state": {"method": "r²SCAN", "program": "dft", "energy_above_hull_meV_per_atom": 0, "magnetic_order": "none"}, "notes_on_the_results": {"notes": ["Those differ slightly, which adds to the error of any difference between the runs, and can by itself fail a check.", "Of the sites that DFT relaxed, the cheapest is Si3. With no atom moved, it would take 13.47 eV in a run without spin, and perhaps far less with spin.", "Relaxing moves the nearest atoms: 4 N by between 0.79 Å inwards and 0.24 Å outwards. That counts only the distance from the site, and the whole move is up to 2.11 Å. The distances that shorten by 0.4 Å or more, to under 3.6 Å, are 1 N–N from 3.02 to 1.27 Å, 1 N–N from 2.47 to 1.37 Å, 1 Ba–N from 3.35 to 2.81 Å, 1 Ba–N from 4.55 to 3.18 Å, 1 Si–Si from 3.01 to 2.52 Å, 1 N–Si from 4.16 to 2.69 Å and 6 more, which may include new bonds.", "The crystal's gap in r²SCAN is 4.48 eV, and the vacancy leaves 2.0 empty states in it, about 2.7 eV above the valence band. Further empty levels lie down to about 0.1 eV under the conduction band, and its filled levels lie up to about 0.1 eV above the valence band.", "A learned potential (PET-OMat) gave DFT its first guesses. It also pushed the atoms around this vacancy to look for other minima, and the lowest that it reached in that way led DFT to a higher form. 30 further starting structures for DFT, on three of the sites, had a new bond or two between the vacancy's anions, or one anion moved into the empty site. One of the second kind gave the lowest form. Such a starting structure might lower another site too. Also relaxed: Si5 from a starting structure with an anion in the empty site, 0.04 eV higher (its largest move is N's 1.99 Å, its shortest new contact is N–N at 1.13 Å and its highest filled level lies about 0.4 eV above the valence band); Si3 from a starting structure with an anion in the empty site, 0.08 eV higher (its largest move is N's 1.95 Å, its shortest new contact is N–N at 1.13 Å and its highest filled level lies about 0.4 eV above the valence band); Si5 from a starting structure with an anion in the empty site, 0.30 eV higher (its largest move is N's 1.97 Å and its shortest new contact is N–N at 1.15 Å); Si3 from a starting structure with bonded anions, 0.32 eV higher; Si5 from a starting structure with an anion in the empty site, 0.35 eV higher; Si5 from a starting structure with bonded anions, 0.35 eV higher; Si3 from a starting structure with an anion in the empty site, 0.48 eV higher; Si3 from a starting structure with an anion in the empty site, 0.49 eV higher; Si3 from a pushed guess, 0.50 eV higher; Si5 from a pushed guess, 0.58 eV higher; Si7 from a starting structure with an anion in the empty site, 0.62 eV higher; Si5 from a starting structure with an anion in the empty site, 0.75 eV higher; and 14 more. Further sites were relaxed only with that potential, which can't rule out Si2, Si6 and Si1."]}, "run_times": {"this_property": ["The learned potential PET-OMat, relaxations of a supercell with a vacancy (71 atoms, 7 defect positions): 2.2 min on 16 vCPUs (AMD EPYC).", "r²SCAN relaxation in a fixed cell, 63 runs (9 k-points): from 18 s (71 atoms, 9 steps) to 2.0 min (71 atoms, 17 steps) on 16 vCPUs (Intel Xeon), summing to 65 min.", "r²SCAN single point, 105 runs: from 10 s (36 atoms, 36 k-points) to 84 s (71 atoms, 9 k-points, spin-polarised) on 16 vCPUs (Intel Xeon), summing to 61 min.", "r²SCAN single point (36 atoms, 18 k-points): 21 s on 4 vCPUs (Intel Xeon).", "r²SCAN single point, 18 runs (71 atoms, 9 k-points, spin-polarised): 73 s to 2.9 min each on 16 vCPUs (Intel Xeon), summing to 33 min.", "Together these used 43 vCPU-hours.", "Its runs, timed or not, include those on the perfect crystal, but not any shared ones behind its element's energy."]}}